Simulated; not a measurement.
{"formula": "FrBi2Cl7", "space_group": "Cmmm", "property": "electric field gradients and quadrupole couplings", "method": {"name": "r²SCAN+rVV10", "program": "dft", "known_error": "In our tests on 74 crystals, 83 quadrupole couplings of various elements lay typically 10% from the measured ones, and within 25% four times in five, though small ones can be far off."}, "notes": ["The gradients are for atoms at rest. Vzz is the tensor's principal value of largest size. A coupling is the size of eQVzz/h, for the isotope's tabulated quadrupole moment Q (Stone, IAEA, INDC(NDS)-0833, 2021, and for Bi arXiv:2503.19488). A site's number counts its element's sites in the structure's order. The gradients are calculated with harder PAW data than usual, which can change the gradients at elements other than Bi by about a tenth.", "Spin–orbit coupling is left out, which can move the gradients at and beside Bi. In our tests it moved some heavy elements' by next to nothing, and Bi's in Bi₂Se₃ by over half.", "The remaining notes are on the crystal's structure and ground state.", "Nearly all the compounds of Fr from which the hull is built are copies of like elements' compounds, so a missing competing phase is likelier than usual.", "Without spin–orbit coupling, the gap in r²SCAN+rVV10 of a compound of Pb, Bi or Po can be far wider than the real one, as it is in PbTe and Bi₂Te₃.", "With spin–orbit coupling a gap in r²SCAN+rVV10 is usually too narrow, so it needn't be nearer the real one than the gap without."], "caution": "Some of these results are doubtful; see the notes after them.", "structure": {"cell": {"a": 8.625, "b": 13.875, "c": 5.406}, "sites": [["Fr", "2a", 0, 0, 0], ["Bi", "4j", 0, 0.3003, 0.5], ["Cl", "2c", 0.5, 0, 0.5], ["Cl", "4i", 0, 0.2856, 0], ["Cl", "8q", 0.188, 0.138, 0.5]], "relaxed_in": "r²SCAN+rVV10", "starting_structure": "a guess, made by putting other elements into another crystal's structure, with its cell estimated from like compounds, by learned potentials and a fit to DFT's volumes"}, "values": {"sites": {"Fr": {"Vzz_1e21_V_per_m2": -9.56, "asymmetry": 0.9}, "Bi": {"Vzz_1e21_V_per_m2": 11.3, "asymmetry": 0.67, "Vzz_axis": "along c (towards a neighbouring Cl)", "isotope": "209Bi", "quadrupole_coupling_size_MHz": 115, "highest_NQR_line_MHz": 18.4}, "Cl1": {"Vzz_1e21_V_per_m2": 16.0, "asymmetry": 0.37, "isotope": "35Cl", "quadrupole_coupling_size_MHz": 31.7, "highest_NQR_line_MHz": 16.2}, "Cl2": {"Vzz_1e21_V_per_m2": 17.3, "asymmetry": 0.06, "isotope": "35Cl", "quadrupole_coupling_size_MHz": 34.3, "highest_NQR_line_MHz": 17.1}, "Cl3": {"Vzz_1e21_V_per_m2": 7.22, "asymmetry": 0.8, "isotope": "35Cl", "quadrupole_coupling_size_MHz": 14.3, "highest_NQR_line_MHz": 7.86}}}, "ground_state": {"method": "r²SCAN+rVV10", "program": "dft", "energy_above_hull_meV_per_atom": 35, "magnetic_order": "none"}, "notes_on_the_results": {"notes": ["By Löwdin's projections, Bi's p orbital along the axis of Vzz holds 0.57 electrons, and the two across it 0.61 each on average. These counts move charge from anions to cations, so they compare only between sites with like neighbours, and to about 0.03 electron. In our tests an imbalance of under 0.2 electron followed the gradient poorly.", "Where the asymmetry is near 1, Vzz's sign and axis say little."]}, "run_times": {"this_property": ["r²SCAN+rVV10 single point with electric field gradients (10 atoms, 120 k-points, 800 eV cutoff): 67 s on 4 vCPUs (Intel Xeon).", "r²SCAN+rVV10 single point (10 atoms, 120 k-points): 54 s on 4 vCPUs (Intel Xeon).", "Together these used 8.1 vCPU-minutes."]}}